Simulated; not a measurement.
{"formula": "Cr", "space_group": "Im-3m", "property": "relaxed structure and ground state", "method": {"name": "r²SCAN+D3", "program": "dft", "in_general": "The crystal is relaxed with density functional theory in a plane-wave PAW code, using r²SCAN+D3, with spin. That is r²SCAN, a meta-GGA functional, with the D3(BJ) correction for dispersion forces. DFT starts from a learned potential's guess (PET-MAD or PET-OMat) where that lies near the starting structure, and from the starting structure too where the guess goes far. A few collinear magnetic orders are tried wherever a moment survives, and the relaxation keeps the starting symmetry unless such an order lowers it. All this is at 0 K, for perfectly ordered crystals, without zero-point energy, spin–orbit coupling or a Hubbard U. D3 adds an attraction between pairs of atoms, whose strength goes by their elements and their numbers of neighbours. It is used with Becke–Johnson damping and without its three-body term. D4 has one, but its pair terms differ too, since they depend on charges and have other fitted numbers. In the binding between layers, chains or molecules, that difference outweighed the triples in about half of 38 crystals that we compared. For some elements the pairs' strength can change abruptly with the number of neighbours, which put steps of up to 75 meV per atom in the energies of their measured crystals as we scaled the cells. Such steps turned up with Cr, Mn, Fe, Co, Ni, Ge, Mo, Tc, Ru, Pd, In, Sn, W, Re, Tl and Pb, though seldom with some of them.", "caveats": ["In our tests, without D3, r²SCAN made most magnetic metals' net moments too large, a few by over half. A weak moment can be several times too large, and even a large one may not be real."]}, "notes": ["In our tests, without D3, r²SCAN made most magnetic metals' net moments too large, a few by over half. A weak moment can be several times too large, and even a large one may not be real.", "The dispersion term of r²SCAN+D3 can change abruptly with an atom's number of neighbours. As we scaled measured crystals' cells, this put steps of up to 53 meV per atom in the energies of some with Cr. We didn't check this crystal or its elements' references for such a step. One could make its cell and energy wrong."], "structure": {"cell": {"a": 2.938}, "sites": [["Cr", "2a", 0, 0, 0]], "relaxed_in": "r²SCAN+D3", "starting_structure": "a measured one from the Crystallography Open Database", "before_relaxation": {"space_group": "Im-3m", "cell": {"a": 2.884}, "sites": [["Cr", "2a", 0, 0, 0]]}}, "values": {"volume_Å3_per_atom": 12.68, "density_g_per_cm3": 6.81, "formation_energy_eV_per_atom": 0.0, "band_gap_eV": 0.0, "magnetic_order": "antiferromagnetic", "net_spin_moment_μB_per_formula_unit": 0.0, "largest_atomic_spin_moment_μB": 2.41}, "measured": ["Measured at an unlisted temperature: a = 2.884 Å (National Bureau of Standards (U.S.), Circular 539, 5, 1955; COD 5000220). The relaxed volume is 5.7% larger."], "notes_on_the_results": {"notes": ["Relaxed Cr: space group Im-3m, 1 atom in the primitive cell, 12.68 Å³ per atom, 6.81 g/cm³", "Neighbours: Cr has 14 Cr (8 at 2.54 and 6 at 2.94 Å).", "Formation energy: 0.000 eV per atom, from antiferromagnetic bcc Cr (space group Im-3m).", "Magnetism: antiferromagnetic, with no net moment. Spins are opposed in all of the Cr–Cr pairs at 2.54 Å and in none at 2.94 Å. The spins form alternating (100) layers, 1.5 Å apart. The moments within atomic spheres, whose radii are about 0.4 of each atom's shortest bond and so grow with it, are Cr ±2.41 μB.", "This is the lowest state found from 13 collinear starts. On one structure close to the final one, rougher runs with fewer k-points give the states these energies in meV per Cr, by the share of Cr–Cr pairs that are opposed: this order (all at 2.54 Å), −374; no moments, 0. With each relaxed and with the full k-points, this state lies 231 meV per Cr below the state without moments.", "Band gap (r²SCAN+D3): none, as the valence and conduction bands overlap, by at least 0.67 eV. The density of states at the Fermi level, averaged over about 0.1 eV, is 0.13 per eV per atom."]}, "run_times": {"this_calculation": ["r²SCAN+D3 single point, 18 runs: from 1 s (1 atom, 17×17×17 k-mesh, light settings) to 33 s (4 atoms, 2,000 k-points, spin-polarised, light settings) on 4 vCPUs, summing to 2.1 min.", "r²SCAN+D3 relaxation, 5 runs: from 4 s (1 atom, 20×20×20 k-mesh, 5 steps) to 22 s (2 atoms, 8,788 k-points, spin-polarised, 5 steps) on 4 vCPUs, summing to 47 s.", "r²SCAN+D3 single point with band energies, 3 runs (2 atoms, 8,788 k-points, spin-polarised): from 6 s (bands at 288 k-points) to 11 s (bands at 891 k-points) on 4 vCPUs, summing to 24 s.", "s-dftd3, D3 dispersion energies at several volumes (1 atom): 1 s on 4 vCPUs (AMD EPYC).", "Together these used 13 vCPU-minutes."]}}